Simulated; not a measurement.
{"formula": "ScTi2Zn3", "space_group": "P4/mmm", "property": "magnetic ordering temperature, exchange couplings and magnons", "method": {"name": "r²SCAN linear response, with a classical Monte Carlo", "program": "The DFT code and UppASD 6.0.2"}, "notes": ["The spins are turned slightly, with all the electrons free to relax, and the energy is mapped on E = −Σ J e·e over pairs of unit vectors, so a positive J favours parallel spins.", "The Curie–Weiss temperature is much rougher than an ordering temperature, and can have the wrong sign where couplings compete.", "A coupling's neighbours are the number of such pairs that an atom of its first site has, on average.", "The remaining notes are on the crystal's structure and ground state.", "r²SCAN can give a metal moments that are too large, or that the real one lacks, and can choose the wrong order."], "caution": "Some of these results are doubtful; see the notes after them.", "values": {"neel_temperature_K": 159, "mean_field_temperature_K": 262, "curie_weiss_temperature_K": 42, "model_keeps_the_order": true, "magnon_bandwidth_meV": 306, "fastest_magnon_speed_km_per_s": 43, "slowest_magnon_speed_km_per_s": 31, "mean_spins_with_what_they_induce_μB": {"Ti": 0.86}, "chief_couplings": [{"pair": "Ti–Ti", "distance_Å": 2.98, "neighbours": 1, "spins": "parallel", "J_meV": 29.6}, {"pair": "Ti–Ti", "distance_Å": 3.22, "neighbours": 2, "spins": "parallel", "J_meV": 5.1}, {"pair": "Ti–Ti", "distance_Å": 3.22, "neighbours": 2, "spins": "opposed", "J_meV": -4.2}, {"pair": "Ti–Ti", "distance_Å": 4.39, "neighbours": 2, "spins": "parallel", "J_meV": -3.9}, {"pair": "Ti–Ti", "distance_Å": 4.39, "neighbours": 2, "spins": "opposed", "J_meV": -2.3}, {"pair": "Ti–Ti", "distance_Å": 4.56, "neighbours": 4, "spins": "opposed", "J_meV": -7.3}, {"pair": "Ti–Ti", "distance_Å": 6.47, "neighbours": 1, "spins": "parallel", "J_meV": 6.0}, {"pair": "Ti–Ti", "distance_Å": 7.8, "neighbours": 8, "spins": "half opposed", "J_meV": 0.6}, {"pair": "Ti–Ti", "distance_Å": 9.45, "neighbours": 2, "spins": "parallel", "J_meV": 1.5}]}, "structure": {"cell": {"a": 3.223, "c": 9.448}, "sites": [["Sc", "1a", 0, 0, 0], ["Ti", "2g", 0, 0, 0.3422], ["Zn", "1d", 0.5, 0.5, 0.5], ["Zn", "2h", 0.5, 0.5, 0.1827]], "relaxed_in": "r²SCAN", "starting_structure": "a calculated one from the Alexandria database"}, "ground_state": {"method": "r²SCAN", "program": "dft", "energy_above_hull_meV_per_atom": 30, "magnetic_order": "antiferromagnetic"}, "notes_on_the_results": {"notes": ["In this calculation it is a metal. The moment on Sc (0.16 μB) counts as induced, and not as a spin. Induced moments are by Hirshfeld's partitioning.", "All of one atom's couplings add up to: Ti +80.1 meV. In such a sum each counts as positive where it favours this order. The model fades them out between 12 and 24 Å, and each sum is of the faded ones, though the chief couplings are given whole. Pairs that the crystal's symmetry relates have different couplings in this order, which no Heisenberg model on a rigid lattice would give. One cause may be that the order strains the cell, so that the pairs' lengths differ from those listed by up to 0.03 Å. The couplings are therefore averaged for all but the magnons, and then add up to: Ti +67.7 meV. In the model, parallel spins lie 28 meV per spin above this order, with the structure held.", "In the model this order is stable against every small turn, so no spiral, canting or other order lies lower.", "Moments this small change their size as they turn, which the model leaves out, so the temperatures may be wrong by a factor of two or more.", "The magnons are from linear spin-wave theory without anisotropy. The higher magnons would be broadened by the electrons' spin flips. The model holds these small moments at a fixed size, so its magnons may be far off.", "The response is on a k-mesh of 512 points, with a smearing of 0.1 eV.", "A metal's distant couplings converge slowly. In our test on 142 metals of up to 16 atoms, by the force theorem, a k-mesh 1.5 times as fine, with the couplings faded out by 36 Å, changed the mean-field temperature by a median 1%. It changed those stiffnesses and magnon speeds that we would give as values by a median 3%, and one in ten by over 14%, and it reversed the order's stability against small turns in 9 of the metals.", "The remaining notes are on the crystal's structure and ground state.", "In its magnetic order, a distortion strains the crystal by up to 0.8%, which is averaged out in the structure that is given."]}, "run_times": {"this_property": ["r²SCAN single point (12 atoms, 72 k-points, spin-polarised, light settings): 10 s on 4 vCPUs (AMD EPYC).", "r²SCAN single point with exchange couplings (12 atoms, 512 k-points, spin-polarised): 7.1 min on 16 vCPUs (Intel Xeon).", "UppASD, classical Heisenberg Monte Carlo temperature scan with the model's ground state and spin waves (4 spins and 2,394 couplings per cell, supercells of some thousands of spins): 5.0 min on 4 vCPUs (AMD EPYC).", "Together these used 2.2 vCPU-hours."]}}